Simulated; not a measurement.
{"formula": "KBeCrO3", "space_group": "P2_1/m", "property": "band gap", "method": {"name": "HSE06, without phonons or spin–orbit coupling", "program": "dft", "known_error": "In our tests on 44 magnetic insulators of 3d metals, HSE06 missed the measured gap, mostly an edge of absorption, by 0.7 eV on average, and was usually too wide."}, "notes": ["Whether the gap is direct is judged in the zone of the magnetic cell, which is twice as large as the crystal's primitive cell and folds its bands.", "Excitations within a partly filled d shell can absorb light far below this gap.", "The remaining notes are on the crystal's structure and ground state.", "r²SCAN+U can choose the wrong magnetic order, or give one to a crystal that really has none."], "values": {"band_gap_eV": 4.87, "gap_type": "direct", "least_direct_gap_eV": 4.87, "sizes_of_the_largest_moments_within_atomic_spheres_μB": {"Cr": 2.42}}, "structure": {"cell": {"a": 7.096, "b": 3.001, "c": 7.273, "beta": 111.87}, "sites": [["K", "2e", 0.2153, 0.25, 0.2334], ["Be", "2e", 0.0823, 0.25, 0.6084], ["Cr", "2e", 0.6624, 0.25, 0.1422], ["O", "2e", 0.1422, 0.25, 0.8394], ["O", "2e", 0.5213, 0.25, 0.855], ["O", "2e", 0.8441, 0.25, 0.4507]], "relaxed_in": "r²SCAN+U (U = 1 eV on Cr)", "starting_structure": "a calculated one from the Alexandria database"}, "ground_state": {"method": "r²SCAN+U", "program": "dft", "energy_above_hull_meV_per_atom": 36, "band_gap_eV": 3.36, "magnetic_order": "antiferromagnetic"}, "run_times": {"this_property": ["HSE06 single point with band energies (24 atoms, 18 k-points, bands at 9 k-points, spin-polarised): 21 s on 16 vCPUs (AMD EPYC)."]}}